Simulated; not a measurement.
{"formula": "Sc4ZnC2S", "space_group": "P-6m2", "property": "plasma frequency and Fermi velocity", "method": {"name": "r²SCAN", "program": "The DFT code and BoltzTraP2 26.3.1", "known_error": "In our tests on 28 metals, its plasma frequencies missed the measured ones by 13% in the median and were mostly too high, most of all in the magnets Fe and FeSn, at 1.7 and 2.6 times the measured."}, "notes": ["BoltzTraP2 interpolated the bands from 420 irreducible k-points. The sums over the Fermi surface are at 300 K, without spin–orbit coupling. The plasma frequency is Drude's, unscreened. All electrons are taken to have one mean free path λ, which isn't calculated. Correlations that make electrons heavier are left out.", "These are the figures of the magnetic order that is given, and can change much with that order.", "The remaining notes are on the crystal's structure and ground state.", "r²SCAN can give a metal moments that are too large, or that the real one lacks, and can choose the wrong order."], "caution": "The crystal's structure or ground state is in some doubt; see the notes after the results.", "structure": {"cell": {"a": 3.401, "c": 12.983}, "sites": [["Sc", "2g", 0, 0, 0.3643], ["Sc", "2h", "1/3", "2/3", 0.1767], ["Zn", "1a", 0, 0, 0], ["C", "2i", "2/3", "1/3", 0.2683], ["S", "1d", "1/3", "2/3", 0.5]], "relaxed_in": "r²SCAN", "starting_structure": "a calculated one from the Open Quantum Materials Database"}, "values": {"plasma_frequency_eV": 2.56, "rms_fermi_velocity_1e5_m_per_s": 4.69, "resistivity_times_mean_free_path_1e-16_ohm_m2": 37.5, "lowest_plasma_frequency_eV": 0.27, "highest_plasma_frequency_eV": 3.13, "resistivity_times_mean_free_path_along_best_axis_1e-16_ohm_m2": 25.2, "resistivity_times_mean_free_path_along_worst_axis_1e-16_ohm_m2": null}, "ground_state": {"method": "r²SCAN", "program": "dft", "energy_above_hull_meV_per_atom": 82, "magnetic_order": "antiferromagnetic", "kind_of_order_is_decided_in_this_method": false}, "notes_on_the_results": {"notes": ["The plasma frequency is 3.13 eV in the ab plane and 0.27 along c, with a root mean square of 2.56. On their own k-mesh, these sums have 0.19 states per eV and atom at the Fermi level.", "The resistivity times λ is 25.2 × 10⁻¹⁶ Ω m² in the ab plane and 2000 along c, with a harmonic mean of 37.5. A product of over 999 isn't given as a value, since it is only rough, and the k-mesh's noise can make it far too low.", "The remaining notes are on the crystal's structure and ground state.", "The magnetic order is undecided, since the lowest states are too close to rank with confidence."]}, "run_times": {"this_property": ["r²SCAN single point with band energies, 7 runs (16 atoms, 450 k-points, spin-polarised): from 27 s (bands at 48 k-points) to 2.1 min (bands at 320 k-points) on 16 vCPUs (AMD EPYC), summing to 8.6 min.", "BoltzTraP2, band interpolation and Boltzmann transport, 4 runs (16 atoms, 14 bands): from 6 s (48 irreducible k-points) to 10 s (420 irreducible k-points) on 4 vCPUs (AMD EPYC), summing to 30 s.", "Together these used 2.3 vCPU-hours."]}}